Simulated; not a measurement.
{"formula": "Hf4Sn2CN", "space_group": "P-3m1", "property": "orbital make-up of the electronic states", "method": {"name": "r²SCAN, with Löwdin's projections of the states", "program": "our DFT code", "known_error": "In our tests on 61 crystals, our DFT code and VASP agreed within 0.05 eV on a centre and 1 point on a share nine times in ten, but another choice of orbitals often changes a share by 10 to 60% of itself, and typically moves a centre by 0.1 eV, or by 0.3 for an early metal's d and 0.7 for a metal's p."}, "notes": ["Our DFT code projects the states on free atoms' orbitals, made orthogonal by Löwdin's method, and our own script averages over energy, so counts and shares are approximate.", "A shell's centre is the mean energy of the middle 80% of its filled states, over all its element's atoms, and its marks are the means around their 10% and 90% points. Its count includes its share of the bonds, so a formally empty shell has one too.", "What a shell has below the lowest energy that is counted, as in the 2s bands of N, O and F, is left out, so its count can be short.", "Energies are from the Fermi level, and states are counted down to −12 eV, or −17 for Sn 5s. A shell may have gaps between its marks, so its centre is a mean and needn't be a level. Weight in a distant band can pull a mark far out, and the centre too.", "Densities of states are of both spins, and are converged to about 5%, except beside narrow peaks and in dips. Those at the Fermi level are averaged over about 0.1 eV, so beside a steep edge they take in its tail.", "The rest of the states lies in shells that aren't named, such as most elements' outer s, or in no orbital, as between the atoms. Most metals' empty p shells aren't projected on, so their neighbours' counts and shares take in part of that weight.", "These states are calculated without spin–orbit coupling, which would split Hf 5d and Sn 5p."], "structure": {"cell": {"a": 3.293, "c": 14.441}, "sites": [["Hf", "2d", "1/3", "2/3", 0.0859], ["Hf", "2d", "1/3", "2/3", 0.4147], ["Sn", "2d", "1/3", "2/3", 0.7485], ["C", "1a", 0, 0, 0], ["N", "1b", 0, 0, 0.5]], "relaxed_in": "r²SCAN", "starting_structure": "a calculated one, made by putting other elements into a structure from the Materials Project or the Crystallography Open Database and relaxing it with the learned potential PET-OMat"}, "values": {"filled_shells": {"Hf 5d": {"electrons_per_atom": 2.9, "centre_eV": -3.31, "lower_mark_eV": -7.6, "upper_mark_eV": -0.6}, "Sn 5s": {"electrons_per_atom": 1.4, "centre_eV": -8.07, "lower_mark_eV": -10.6, "upper_mark_eV": -3.9}, "Sn 5p": {"electrons_per_atom": 2.7, "centre_eV": -3.65, "lower_mark_eV": -7.9, "upper_mark_eV": -1.4}, "C 2p": {"electrons_per_atom": 3.3, "centre_eV": -3.94, "lower_mark_eV": -5.6, "upper_mark_eV": -2.9}, "N 2p": {"electrons_per_atom": 4.0, "centre_eV": -6.07, "lower_mark_eV": -7.2, "upper_mark_eV": -4.8}}, "states_at_the_fermi_level_per_eV_per_atom": 0.32, "mean_states_per_eV_per_atom_in_ranges_from_the_fermi_level": {"−1.5 to 0 eV": 0.3, "−0.3 to 0 eV": 0.3, "0 to 0.3 eV": 0.36, "0 to 1.5 eV": 0.51}, "shares_at_the_fermi_level_percent": {"Hf 5d": 70, "Sn 5p": 17, "N 2p": 3, "Sn 5s": 3, "C 2p": 2, "the rest": 5}, "states_at_the_fermi_level_per_eV_per_atom_of_its_element": {"Hf 5d": 0.44, "Sn 5s": 0.032, "Sn 5p": 0.22, "C 2p": 0.056, "N 2p": 0.079}}, "ground_state": {"method": "r²SCAN", "program": "our DFT code", "energy_above_hull_meV_per_atom": 34, "magnetic_order": "none"}, "notes_on_the_results": {"notes": ["Within 1.5 eV of the Fermi level the density of states, per eV and atom and averaged over about 0.1 eV, is highest (0.78) at +1.35 eV. Within 1.5 eV of the Fermi level it is lowest (0.23) at −1.30 eV."]}, "run_times": {"this_property": ["Our DFT code, r²SCAN single point with density of states (8 atoms, 432 k-points, 2,645-point k-mesh for the density of states): 22 s on 16 vCPUs (AMD EPYC)."]}}